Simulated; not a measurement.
{"formula": "Sr2ZrTiO6", "space_group": "I4/m", "property": "band gap under pressure", "method": {"name": "r²SCAN, from cells of slightly less and more volume with the shape and atoms relaxed, at 0 K", "program": "dft", "known_error": "In our tests of r²SCAN on nine mostly stiff crystals without moments, the gap's dE/d ln V was on average 1.0 eV from the measured one and its dE/dP 7 meV per GPa, though a soft crystal's error per GPa can be many times that."}, "notes": ["The remaining notes are on the crystal's structure and ground state.", "In a wide-gap oxide of Ti, V, Nb, Ta, Mo or W, the gap in r²SCAN is typically 0 to 15% below the measured edge of absorption, by our tests."], "caution": "Some of these results are doubtful; see the notes after them.", "values": {"gap_slope_with_pressure_meV_per_GPa": 22.8, "gap_slope_with_log_volume_eV": -3.87, "least_direct_gap_slope_with_log_volume_eV": -4.02, "hydrostatic_bulk_modulus_GPa": 170}, "structure": {"cell": {"a": 5.642, "c": 8.105}, "sites": [["Sr", "4d", 0, 0.5, 0.25], ["Zr", "2a", 0, 0, 0], ["Ti", "2b", 0, 0, 0.5], ["O", "4e", 0, 0, 0.2571], ["O", "8h", 0.2148, 0.3005, 0]], "relaxed_in": "r²SCAN", "starting_structure": "a calculated one from the Materials Project"}, "ground_state": {"method": "r²SCAN", "program": "dft", "energy_above_hull_meV_per_atom": 14, "band_gap_eV": 3.11, "magnetic_order": "none"}, "notes_on_the_results": {"notes": ["With 2% less and more volume (steps of 0.02 in ln V), and the shape and atoms relaxed, the pressure changes by +3.53 and −3.26 GPa, which is a bulk modulus of 170 GPa. Each 1% of volume changes a by 0.37% and c by 0.25%.", "The r²SCAN gap changes by +78 meV when squeezed and by −77 meV when stretched, so dE/d ln V is −3.87 eV and dE/dP is 22.8 meV per GPa.", "The least direct gap changes by +81 meV when squeezed and by −80 meV when stretched, so its dE/d ln V is −4.02 eV and its dE/dP is 23.7 meV per GPa.", "Its elastic constants didn't settle whether the structure is mechanically stable, and these results are for it with its symmetry kept."]}, "run_times": {"this_property": ["r²SCAN relaxation in a fixed cell, 5 runs (10 atoms, 300 k-points): from 6 s (2 steps) to 11 s (4 steps) on 16 vCPUs (AMD EPYC), summing to 41 s.", "r²SCAN single point with band energies, 3 runs (10 atoms, 4×4×4 k-mesh, bands at 46 k-points): 8 to 10 s each on 4 vCPUs (AMD EPYC), summing to 27 s.", "Together these used 13 vCPU-minutes."]}}